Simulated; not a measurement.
{"formula": "YZn12", "space_group": "I4/mmm", "property": "pair of antisites", "of": {"defect": "Y and Zn on each other's sites", "ends_as": "another defect, in which an exchanged atom lies far from the site that it was given", "charge": 0}, "method": {"name": "r²SCAN supercell, relaxed in a fixed cell", "program": "dft", "known_error": "It wasn't checked against measurement; in our tests larger cells changed it by up to 0.52 eV, and may change it by more where the two atoms aren't neighbours or leave their sites."}, "notes": ["Two nearby atoms of unlike elements, from among Y and Zn, were exchanged in a supercell of 52 atoms that repeats every 10.1 Å, and all atoms were relaxed in the fixed cell.", "An element's sites are numbered in the order in which the structure lists them."], "caution": "Some of these results are doubtful; see the notes after them.", "values": {"energy_to_exchange_two_nearby_atoms_eV": 1.81}, "structure": {"cell": {"a": 8.755, "c": 5.123}, "sites": [["Y", "2a", 0, 0, 0], ["Zn", "8f", 0.25, 0.25, 0.25], ["Zn", "8i", 0.3548, 0, 0], ["Zn", "8j", 0.2817, 0.5, 0]], "relaxed_in": "r²SCAN", "starting_structure": "a measured one from the Crystallography Open Database"}, "ground_state": {"method": "r²SCAN", "program": "dft", "energy_above_hull_meV_per_atom": 0, "magnetic_order": "none"}, "notes_on_the_results": {"notes": ["The cheapest pair is Y–Zn2 (3.11 Å), whose exchange takes 1.81 eV.", "The exchanged Zn ends 1.5 Å and the exchanged Y ends 1.4 Å from the site that it was given, so the energy is that of what the swap turns into, and not of a plain pair of antisites. The distances that shorten by 0.4 Å or more, to under 3.6 Å, are 1 Zn–Zn from 3.20 to 2.40 Å, 1 Zn–Zn from 2.83 to 2.42 Å, 4 Y–Zn from 4.29 to 3.22 Å, 2 Zn–Zn from 4.52 to 2.58 Å, 2 Zn–Zn from 3.20 to 2.62 Å, 1 Y–Zn from 4.53 to 3.38 Å and 18 more, which may include new bonds. In all, 3 Zn and 1 Y move by 1.4 to 2.8 Å.", "One Zn lies 5.6 Å away, about as far as the supercell reaches, yet its bond to one Zn, which is 5.0 Å from the defect, goes from 2.77 to 2.60 Å. So the distortion may be that of the defect and its copies together, and a lone one's may differ. A learned potential (PET-OMat) gave DFT its first guess. It also pushed the atoms around this pair to look for other minima, and the lowest that it reached in that way led DFT to the form that counts. Further pairs were relaxed only with that potential, which can't rule out Y–Zn3 (3.20 Å) and Y–Zn1 (3.35 Å)."]}, "run_times": {"this_property": ["The learned potential PET-OMat, relaxations of a supercell with an antisite pair (52 atoms, 3 defect positions): 48 s on 16 vCPUs (Intel Xeon).", "r²SCAN relaxation in a fixed cell, 2 runs (52 atoms, 3×3×3 k-mesh): 31 s (4 steps) and 33 s (5 steps) on 16 vCPUs (AMD EPYC).", "r²SCAN single point, 2 runs: 11 s (13 atoms, 768 k-points) and 99 s (52 atoms, 192 k-points) on 16 vCPUs (AMD EPYC).", "r²SCAN single point (13 atoms, 108 k-points): 8 s on 4 vCPUs (AMD EPYC).", "Together these used 60 vCPU-minutes.", "Its runs, timed or not, include those on the perfect crystal."]}}